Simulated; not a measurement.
{"formula": "RbTl2LaI6", "space_group": "R3", "property": "Bader charges", "method": {"name": "r²SCAN+rVV10, with Bader's analysis of the density", "program": "our DFT code", "known_error": "In our tests on over 100 crystals, our DFT code's and VASP's mean charges of an element differed by 0.01 e in the median, and by about 0.3 e at most, in perchlorates, where our DFT code's match a calculation with all the electrons."}, "notes": ["A Bader charge is not an oxidation state: in a salt it's usually smaller, and in an alloy it also counts how the atoms share the space.", "Our own script averages the atoms' charges, and gives any maximum of the density on a bond between two like atoms of a non-metal or metalloid to those atoms.", "The values leave out spin–orbit coupling.", "The remaining notes are on the crystal's structure and ground state.", "Without spin–orbit coupling, the gap in r²SCAN+rVV10 of a halide of Tl or Pb is typically about 10% too narrow.", "With spin–orbit coupling a gap in r²SCAN+rVV10 is usually too narrow, so it needn't be nearer the real one than the gap without."], "values": {"mean_charges_e": {"Rb": 0.84, "Tl": 0.61, "La": 1.89, "I": -0.66}, "mean_basin_volumes_Å3": {"Rb": 29.8, "Tl": 34.3, "La": 23.4, "I": 55.6}}, "structure": {"cell": {"a": 8.736, "c": 21.96}, "sites": [["Rb", "3a", 0, 0, 0], ["Tl", "3a", 0, 0, 0.202], ["Tl", "3a", 0, 0, 0.7224], ["La", "3a", 0, 0, 0.5184], ["I", "9b", 0.0501, 0.3449, 0.107], ["I", "9b", 0.0644, 0.6931, 0.2768]], "relaxed_in": "r²SCAN+rVV10", "starting_structure": "a calculated one from the Alexandria database"}, "ground_state": {"method": "r²SCAN+rVV10", "program": "our DFT code", "energy_above_hull_meV_per_atom": 77, "magnetic_order": "none"}, "notes_on_the_results": {"notes": ["The basins leave out 6% of the cell, where the density is under 0.001 electrons per bohr³."]}, "run_times": {"this_property": ["Our DFT code, r²SCAN+rVV10 single point with Bader charges (10 atoms, 98 k-points): 81 s on 4 vCPUs (Intel Xeon)."]}}